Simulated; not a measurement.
{"formula": "K4Ti2(O2)2F8·H2O", "space_group": "C2/c", "property": "refractive index and optical absorption", "method": {"name": "r²SCAN by independent particles, moved to HSE06's gap, without excitons, local fields, phonons or spin–orbit coupling", "program": "dft", "known_error": "In our tests on 54 crystals with direct gaps over 1.2 eV, it missed the refractive index measured below the gap by 3% on average, while Abbe numbers were about a quarter too high, and absorption near the edge was often only half the measured."}, "notes": ["Local fields, which are strong in an O–O pair, would lower the index most along its bond, and can halve the birefringence.", "The onsets share the error of HSE06's gap. In our tests on 35 oxides of early transition metals to which it gave over 4 eV, HSE06's gap was always wider than the measured one, mostly an edge of absorption, by 1.0 eV on average.", "The remaining notes are on the crystal's structure and ground state.", "In a wide-gap oxide of Ti, V, Nb, Ta, Mo or W, the gap in r²SCAN is typically 0 to 15% below the measured edge of absorption, by our tests."], "caution": "The crystal's structure or ground state is in some doubt; see the notes after the results.", "structure": {"cell": {"a": 17.396, "b": 6.557, "c": 12.321, "beta": 119.72}, "sites": [["K", "8f", 0.0723, 0.24, 0.1222], ["K", "8f", 0.1717, 0.2554, 0.8235], ["Ti", "8f", 0.1733, 0.3369, 0.5324], ["O", "4e", 0, 0.9783, 0.25], ["O", "8f", 0.0827, 0.3567, 0.5746], ["O", "8f", 0.1064, 0.1474, 0.5673], ["H", "8f", 0.0429, -0.0722, 0.8112], ["F", "8f", 0.0966, 0.3265, 0.3565], ["F", "8f", 0.1636, 0.3693, 0.0232], ["F", "8f", 0.2296, 0.0793, 0.514], ["F", "8f", 0.2339, 0.1384, 0.3016]], "relaxed_in": "r²SCAN", "starting_structure": "a measured one from the Crystallography Open Database"}, "values": {"refractive_index_at_long_wavelengths": 1.53, "electronic_permittivity": 2.35, "refractive_index_at_589_nm": 1.55, "refractive_index_at_589_nm_by_polarisation": {"at 43° from c": 1.5, "along b": 1.55, "at 13° from a": 1.6}, "birefringence_at_long_wavelengths": 0.088, "birefringence_at_589_nm": 0.102, "abbe_number": 43, "onset_of_direct_absorption_at_1_per_μm_eV": 4.68, "onset_above_band_gap_eV": 0.0, "onset_of_direct_absorption_at_10_per_μm_eV": 4.7, "direct_absorption_at_589_nm_per_μm": 0, "efficiency_of_an_ideal_solar_cell_0.5_μm_thick_by_direct_absorption_percent": 0.0}, "ground_state": {"method": "r²SCAN", "program": "dft", "energy_above_hull_meV_per_atom": 83, "magnetic_order": "none"}, "notes_on_the_results": {"notes": ["Every transition is moved up by 1.49 eV, which makes the least direct gap 4.68 eV, as in HSE06. That is also its band gap, to within 0.02 eV.", "The transition across r²SCAN's least direct gap, at Γ, is weak: its Kane energy 2|p|²/m is 0.10 eV, as a mean over polarisations. Several states lie at each end, and the Kane energy is summed over those at one end. The first transition at that point whose mean Kane energy is 1 eV or more lies 3.03 eV higher. But absorption is strong just above that gap, so the transition across the least direct gap doesn't describe the edge.", "Some polarisation reaches 1 per μm at 4.68 eV, and each has done so by 6.05 eV. But they don't all reach it at once until 7.02 eV.", "Up to 12 eV, the mean ε₂, smoothed by 0.1 eV, has peaks of 1.2 at 4.9 eV, 0.39 at 7.1 eV, 4.1 at 7.7 eV and 4.2 at 10.5 eV.", "The remaining notes are on the crystal's structure and ground state.", "The crystal's relaxation moved far from the starting structure."]}, "run_times": {"this_property": ["HSE06 single point with band energies (42 atoms, 12 k-points, bands at 6 k-points): 33 s on 16 vCPUs (AMD EPYC).", "r²SCAN single point with independent-particle optics (42 atoms, 30 k-points, 297 bands, k·p interpolation between the k-points): 45 s on 16 vCPUs (AMD EPYC).", "r²SCAN single point with independent-particle optics (42 atoms, 30 k-points, 1 k-point for the optics, 87 empty bands): 22 s on 16 vCPUs (AMD EPYC).", "Together these used 27 vCPU-minutes."]}}